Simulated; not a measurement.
{"formula": "Sc2IrPtAl4", "space_group": "Amm2", "property": "plasma frequency and Fermi velocity", "method": {"name": "r²SCAN", "program": "The DFT code and BoltzTraP2 26.3.1", "known_error": "In our tests on 28 metals, its plasma frequencies missed the measured ones by 13% in the median and were mostly too high, most of all in the magnets Fe and FeSn, at 1.7 and 2.6 times the measured."}, "notes": ["BoltzTraP2 interpolated the bands from 642 irreducible k-points. The sums over the Fermi surface are at 300 K, without spin–orbit coupling. The plasma frequency is Drude's, unscreened. All electrons are taken to have one mean free path λ, which isn't calculated. Correlations that make electrons heavier are left out."], "structure": {"cell": {"a": 6.916, "b": 4.138, "c": 9.657}, "sites": [["Sc", "2a", 0, 0, 0], ["Sc", "2b", 0.5, 0, 0.1429], ["Ir", "2a", 0, 0, 0.2812], ["Pt", "2b", 0.5, 0, 0.8606], ["Al", "4c", 0.1966, 0, 0.715], ["Al", "4c", 0.3002, 0, 0.4273]], "relaxed_in": "r²SCAN", "starting_structure": "a calculated one from the Open Quantum Materials Database"}, "values": {"plasma_frequency_eV": 4.12, "rms_fermi_velocity_1e5_m_per_s": 4.6, "resistivity_times_mean_free_path_1e-16_ohm_m2": 14.4, "lowest_plasma_frequency_eV": 3.56, "highest_plasma_frequency_eV": 4.7, "resistivity_times_mean_free_path_along_best_axis_1e-16_ohm_m2": 11.9, "resistivity_times_mean_free_path_along_worst_axis_1e-16_ohm_m2": 16.8}, "ground_state": {"method": "r²SCAN", "program": "dft", "energy_above_hull_meV_per_atom": 40, "magnetic_order": "none"}, "notes_on_the_results": {"notes": ["The plasma frequency is 4.70 eV along b, 4.00 along c and 3.56 along a, with a root mean square of 4.12. On their own k-mesh, these sums have 0.53 states per eV and atom at the Fermi level.", "The resistivity times λ is 11.9 × 10⁻¹⁶ Ω m² along b, 15.4 along c and 16.8 along a, with a harmonic mean of 14.4."]}, "run_times": {"this_property": ["r²SCAN single point with band energies (8 atoms, 320 k-points, bands at 102 k-points): 16 s on 4 vCPUs (AMD EPYC).", "r²SCAN single point with band energies, 4 runs (8 atoms, 320 k-points): from 13 s (bands at 264 k-points) to 18 s (bands at 320 k-points) on 16 vCPUs (AMD EPYC), summing to 62 s.", "BoltzTraP2, band interpolation and Boltzmann transport, 3 runs (8 atoms, 5 bands): from 4 s (102 irreducible k-points) to 7 s (642 irreducible k-points) on 4 vCPUs (Intel Xeon), summing to 16 s.", "Together these used 19 vCPU-minutes."]}}